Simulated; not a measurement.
{"formula": "Mn3TeS8", "space_group": "R-3m", "property": "Bader charges", "method": {"name": "r²SCAN+rVV10, with Bader's analysis of the density", "program": "our DFT code", "known_error": "In our tests on over 100 crystals, our DFT code's and VASP's mean charges of an element differed by 0.01 e in the median, and by about 0.3 e at most, in perchlorates, where our DFT code's match a calculation with all the electrons."}, "notes": ["Sites are numbered by element in the order of the structure's list, and are given only where an element's atoms differ by 0.05 e or more.", "A Bader charge is not an oxidation state: in a salt it's usually smaller, and in an alloy it also counts how the atoms share the space.", "Our own script averages the atoms' charges, and gives any maximum of the density on a bond between two like atoms of a non-metal or metalloid to those atoms.", "Electrons between the atoms, as in an electride, count as an atom's unless the density has a maximum there.", "The values leave out spin–orbit coupling.", "The remaining notes are on the crystal's structure and ground state.", "Without a U, r²SCAN+rVV10 can turn an insulating sulfide or selenide with moments into a metal, as r²SCAN did GaV₄S₈ in our tests, though most such metals had no gap in HSE06 either.", "r²SCAN+rVV10 can give a metal moments that are too large, or that the real one lacks, and can choose the wrong order."], "structure": {"cell": {"a": 6.928, "c": 17.266}, "sites": [["Mn", "9d", 0.5, 0, 0.5], ["Te", "3b", 0, 0, 0.5], ["S", "6c", 0, 0, 0.2423], ["S", "18h", 0.1536, 0.8464, 0.0872]], "relaxed_in": "r²SCAN+rVV10", "starting_structure": "a calculated one from the Alexandria database"}, "values": {"mean_charges_e": {"Mn": 1.33, "Te": 1.38, "S": -0.67}, "charges_of_unlike_sites_e": {"S1": -0.71, "S2": -0.66}, "mean_basin_volumes_Å3": {"Mn": 9.2, "Te": 17.1, "S": 24.3}}, "ground_state": {"method": "r²SCAN+rVV10", "program": "our DFT code", "energy_above_hull_meV_per_atom": 59, "magnetic_order": "ferromagnetic"}, "notes_on_the_results": {"notes": ["The remaining notes are on the crystal's structure and ground state.", "The crystal's relaxation began in space group C2/m with 12 atoms in the primitive cell, and ended within 0.03 Å of the higher symmetry of space group R-3m."]}, "run_times": {"this_property": ["Our DFT code, r²SCAN+rVV10 single point with Bader charges (12 atoms, 392 k-points, spin-polarised): 57 s on 16 vCPUs (AMD EPYC)."]}}